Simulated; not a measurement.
{"formula": "Y3Zr2N4", "space_group": "P-3m1", "property": "relaxed structure and formation energy", "method": {"name": "r²SCAN+rVV10", "program": "dft", "known_error": "On layered crystals in our tests, it missed measured formation enthalpies by 0.08 eV per atom and volumes by 1.9% on average. Its competing phases and elements may have used one too. Put on one zero, their energies agreed within 0.13 meV per atom in nine of ten, but about one magnetic run in fifty ended in another state."}, "notes": ["A learned potential took the relaxation's first steps, and DFT finished it. No distortion of lower symmetry was looked for, except any that an order of spins or orbitals brings, so the crystal may be unstable against one.", "The hull is built from a list of measured and predicted phases of these elements, in the same method. Most of those were relaxed by a learned potential and then loosely by DFT, which in a few left the potential's cell as it was.", "In our tests the cohesive energies of 22 transition metals missed by 0.4 eV per atom on average, and a compound carries its elements' errors in proportion.", "The states at the Fermi level are averaged over about 0.1 eV.", "A label such as Y1 counts that element's sites, in the structure's order.", "Our list of phases has no other structure of this formula, so none was compared."], "caution": "Some of these results are doubtful; see the notes after them.", "values": {"formation_energy_eV_per_atom": -1.797, "energy_above_hull_meV_per_atom": 44, "cohesive_energy_eV_per_atom": 6.71, "band_gap_eV": 0.0, "states_at_fermi_level_per_eV_per_atom": 0.22, "unenhanced_sommerfeld_coefficient_mJ_per_K2_per_mol_of_atoms": 0.51, "density_g_per_cm3": 6.17, "volume_Å3_per_atom": 15.1, "magnetic_order": "antiferromagnetic", "kind_of_order_is_decided_in_this_method": true, "net_moment_μB_per_formula_unit": 0.0, "dimensions_of_bonding": 2, "is_polar": false, "nearest_neighbours_Å": {"Zr–N": 2.3, "Y–N": 2.4}, "neighbours": {"Y1": "6 N at 2.41 Å, 6 Y at 3.35 Å and 6 Zr at 3.36 Å [YN₆ octahedron]", "Y2": "3 N at 2.40 Å, 3 Zr at 3.28 Å and 6 Y at 3.35 Å", "Zr": "6 N (3 at 2.30 and 3 at 2.33 Å), 6 Y (3 at 3.28 and 3 at 3.36 Å) and 6 Zr at 3.35 Å [ZrN₆ octahedron, angles 87 to 94°]", "N1": "3 Zr at 2.30 Å and 3 Y at 2.40 Å", "N2": "3 Zr at 2.33 Å and 3 Y at 2.41 Å"}, "lowest_mixture_of_other_formulas": [{"formula": "Y5ZrN6", "space_group": "C2/m", "share_of_atoms": 0.727, "formation_energy_eV_per_atom": -2.054, "structure_is_from": "Alexandria"}, {"formula": "Zr2N", "space_group": "P4_2/mnm", "share_of_atoms": 0.242, "formation_energy_eV_per_atom": -1.431, "structure_is_from": "the Materials Project"}, {"formula": "Y", "share_of_atoms": 0.03}], "energy_above_that_mixture_meV_per_atom": 44}, "structure": {"cell": {"a": 3.352, "c": 13.969}, "sites": [["Y", "1a", 0, 0, 0], ["Y", "2d", "1/3", "2/3", 0.386], ["Zr", "2d", "1/3", "2/3", 0.8037], ["N", "2c", 0, 0, 0.2848], ["N", "2d", "1/3", "2/3", 0.1033]], "relaxed_in": "r²SCAN+rVV10", "before_relaxation": {"source": "a calculated one from the Alexandria database", "space_group": "P-3m1", "cell": {"a": 3.373, "c": 14.108}, "sites": [["Y", "1a", 0, 0, 0], ["Y", "2d", "1/3", "2/3", 0.3852], ["Zr", "2d", "1/3", "2/3", 0.8038], ["N", "2c", 0, 0, 0.2851], ["N", "2d", "1/3", "2/3", 0.1026]]}}, "notes_on_the_results": {"notes": ["Through its 6 N, Y1 shares edges with 6 Y and 6 Zr, and corners with 6 Zr. Through its 3 N, Y2 shares edges with 3 Zr, and corners with 6 Y (Y–N–Y 89°) and 3 Zr. Through its 6 N, Zr shares edges with 6 Y and 6 Zr, and corners with 6 Y.", "The strongest bonds, judged by their lengths, form layers, and the shortest contact between those is Y–Y at 3.73 Å.", "The formation energy is relative to hcp Y (ferromagnetic in r²SCAN+rVV10, unlike the real metal; the moments lower that metal by about 40 meV per Y atom), ω-Zr (lower in r²SCAN+rVV10 than its usual form) and N₂ molecules.", "Only some starts reach its moments, and DFT often gives such a metal moments that the real one lacks, so this one's may not be real.", "Its electrons could fill whole bands, but these overlap the next by at least 1.75 eV."]}, "run_times": {"relaxation_and_ground_state": ["The learned potential PET-MAD, first guess at the structure, which DFT may not use (9 atoms): 11 s on 4 vCPUs (Intel Xeon).", "r²SCAN+rVV10 single point, 6 runs (9 atoms): from 8 s (324 k-points, light settings) to 20 s (324 k-points, spin-polarised, light settings) on 4 vCPUs (AMD EPYC), summing to 81 s.", "r²SCAN+rVV10 single point, 6 runs: from 9 s (9 atoms, 900 k-points, spin-polarised) to 21 s (18 atoms, 162 k-points, spin-polarised, light settings) on 16 vCPUs (AMD EPYC), summing to 84 s.", "r²SCAN+rVV10 relaxation, 3 runs (9 atoms, 288 k-points): from 8 s (5 steps) to 14 s (spin-polarised, 4 steps) on 16 vCPUs (AMD EPYC), summing to 35 s.", "r²SCAN+rVV10 single point with band energies (9 atoms, 900 k-points, bands at 182 k-points, spin-polarised): 26 s on 16 vCPUs (AMD EPYC).", "Together these used 45 vCPU-minutes."]}}